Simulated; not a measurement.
{"step": "NH3* + Cl* → NH2* + HCl*", "face": "IrAl(110)", "about": "Part of a network of reactions for the thermal atomic layer deposition of IrAl on itself. The slab was cut from the crystal at rev-vdW-DF2's lattice (a = 3.006 Å), and is 6.5 Å thick, with its lowest 50% of atoms held and Al and Ir outermost. In rev-vdW-DF2 it had the lowest surface energy, by only 1 to 3%, of 8 endings of 5 low-index faces that aren't polar, each in its smallest cell, at chemical potentials midway between those of the film's equilibria with its two neighbouring solids. In rev-vdW-DF2's tests of this slab with Cl, CO and an adatom, a finer k-mesh than the energies' moved an energy of adsorption by up to 0.04 eV (2.2%), a wider cell (where the site was the same) by 0.02 eV (1.0%), and more held layers by 0.08 eV (4.1%), where the percentages are of those energies' mean size.", "method": "Plane-wave PAW DFT in our DFT code. rev-vdW-DF2 made the structures and vibrations, from starts that learned potentials proposed, and r²SCAN+rVV10, optB88-vdW and RPBE are single points on those structures. optB88-vdW is close kin to rev-vdW-DF2, so their agreement shows little, and RPBE has no dispersion, so it binds large fragments too weakly. A star marks what is adsorbed. Each fragment is alone in its cell on a clean face, where a film that grows is crowded and rough. Energies are electronic, with no zero-point energy unless they say so. The slab is Al32Ir32, with its lowest 32 atoms held, in a cell of 1.02 nm² by 22.5 Å, with a dipole correction. Its k-mesh is 2×2 shifted for structures and 3×3 for energies, which are extrapolated from a Gaussian smearing of 0.2 eV. Each energy had a search for lower electronic states. rev-vdW-DF2's also tested for a magnet, and the other methods have spin only where it found one. Wavenumbers are with the slab held still, so by the reduced mass the stretch of a bond to one of its atoms is too low, by up to about half where that atom is much the lighter. Reactants and products are each at their lowest found, and apart, from runs that aren't among those timed here. Atoms count as bonded within 1.22 times the sum of their covalent radii plus 0.1 Å, and hollows of different stacking aren't told apart.", "search": "The learned potential PET-MAD began 18 scans and 40 guesses with the bonds half made, and refined the lowest, which it also tried at 24 other places. Another learned potential climbed from 32 copies of the lowest tops. DFT tried 3 of the lowest paths, and a lower one may exist. Moves between sites and conformers are taken to be faster than the step. One calculator jumped between all these structures, which is the likely cause of any warning on its trajectory's energy.", "known_errors": ["Against 15 barriers of small molecules on Ru, Rh, Ir and NiAl, derived from measurements (three are those of functionals that match molecular beams, one of them RPBE), the mean absolute error was 0.41 eV (46% of the mean size) in rev-vdW-DF2, 0.50 (55%) in r²SCAN+rVV10, 0.35 (39%) in optB88-vdW and 0.16 (18%) in RPBE. On average rev-vdW-DF2 put the 7 from the gas 0.56 eV (77%) too low, the 5 splittings on the surface 0.29 eV (31%) too low and the 3 recombinations 0.28 eV (22%) too high. In rev-vdW-DF2, 29 differences between them of over 0.2 eV (0.87 on average) were 58% off, and 86% had the right sign. So rev-vdW-DF2 missed our pass mark (0.2 eV and 25%, with differences under 50% off and 85% right in sign). RPBE met it. Trends between faces are barely tested. No measured case had a halogen, a precursor or a large ligand, or was on Mo or a silicide.", "A random 162 steps were searched again on PET-MAD alone, about three times as hard and from another seed. In rev-vdW-DF2 its top was over 0.1 eV lower (about 14% of a typical barrier) in 24, and that much higher in 11. Only 10 of the lower ones were converged saddles that lead to the products, and those were at most 0.5 eV lower.", "As a test of the program alone, VASP made r²SCAN+rVV10 single points on the same structures for 1099 steps of smaller fragments without spin. Its barriers differed from our DFT code's by a mean 0.004 eV (0.6% of their mean size), and by at most 0.03."], "outcome": "The top is a saddle that was converged on DFT's forces, with a negative curvature along its mode. DFT relaxations from its two sides gave the structures before and after it. Those could stop at 0.05 eV/Å, so either may be a shelf and no true minimum.", "top_above_the_reactants_eV": {"rev-vdW-DF2": 1.37, "r²SCAN+rVV10": 1.43, "optB88-vdW": 1.35, "RPBE": 1.45, "range": "0.10 eV, 7% of their mean size (0.08 eV without RPBE)"}, "reaction_energy_eV": {"rev-vdW-DF2": 1.16, "r²SCAN+rVV10": 1.33, "optB88-vdW": 1.09, "RPBE": 1.03, "range": "0.30 eV, 26% of their mean size (0.24 eV without RPBE)", "signs": "agree"}, "rates": {"about": "By transition-state theory, at kT/h over the highest in free energy of the top and the two sides, with no tunnelling, diffusion or count of equivalent paths. Where two fragments meet, a constant is per site, and is to be multiplied by both coverages. The adsorbate's atoms vibrate harmonically on a rigid slab, with imaginary modes and those under 50 cm⁻¹ raised to that, which understates the entropy of what is loosely bound.", "°C": [200, 300, 400], "forward": {"rev-vdW-DF2_zero_point_change_to_the_top_eV": -0.14, "rev-vdW-DF2_prefactor_over_the_top_at_300_°C_per_s": "3.5e+11", "log10_rate_constant_per_s": {"rev-vdW-DF2": [-1.5, 0.7, 2.4], "r²SCAN+rVV10": [-2.2, 0.2, 1.9], "optB88-vdW": [-1.4, 0.9, 2.5], "RPBE": [-2.4, 0.0, 1.7], "range": [1.0, 0.9, 0.8], "range_without_RPBE": [0.8, 0.7, 0.6]}}, "backward": {"rev-vdW-DF2_zero_point_change_to_the_top_eV": 0.01, "rev-vdW-DF2_prefactor_over_the_top_at_300_°C_per_s": "5.0e+11", "log10_rate_constant_per_s": {"rev-vdW-DF2": [9.4, 9.8, 10.0], "r²SCAN+rVV10": [10.5, 10.7, 10.8], "optB88-vdW": [8.8, 9.2, 9.6], "RPBE": [7.1, 7.8, 8.4], "range": [3.4, 2.9, 2.4], "range_without_RPBE": [1.7, 1.5, 1.2]}}}, "in_rev-vdW-DF2": {"apart": {"NH3*": "N to 1 Ir", "Cl*": "Cl to 2 Al and 1 Ir", "HCl*": "no bond to the slab", "NH2*": "N to 1 Al and 1 Ir"}, "along_the_path": {"before": {"eV_against_the_top_on_the_structures_mesh": -1.54, "parting_N1–H3_Å": 1.03, "forming_H3–Cl5_Å": 2.29, "bonded": "N to 1 Ir; Cl to 1 Al and 1 Ir"}, "top": {"eV_against_the_top_on_the_structures_mesh": 0.0, "parting_N1–H3_Å": 1.81, "forming_H3–Cl5_Å": 1.36, "bonded": "N to 1 Al and 1 Ir; Cl to 1 Ir"}, "after": {"eV_against_the_top_on_the_structures_mesh": -0.32, "parting_N1–H3_Å": 3.58, "forming_H3–Cl5_Å": 1.35, "bonded": "N to 1 Al and 1 Ir"}}, "at_the_top": {"bonds_to_the_slab_Å": {"N1–Al(s)": [2.04], "N1–Ir(s)": [2.27], "Cl5–Ir(s)": [2.6]}, "own_bonds_Å": {"N1–H2": 1.02, "N1–H4": 1.03, "H3–Cl5": 1.36}, "bader_charge_e": -0.54, "bader_charges_e": {"N1": -1.28, "H2": 0.37, "H3": 0.34, "H4": 0.36, "Cl5": -0.33}, "work_function_eV": {"clean": 5.22, "with_it": 4.58}, "d_band_centre_of_the_bonded_atoms_when_clean_eV": -1.69, "largest_move_of_a_slab_atom_Å": 0.2, "wavenumbers_cm-1": "88i 75 120 182 232 322 466 602 677 826 873 1509 2009 3322 3414", "structure_Å": "N1 0.00 0.00 1.61; H2 -0.09 0.86 2.15; H3 1.33 -1.02 2.30; H4 -0.49 -0.74 2.13; Cl5 2.08 -2.14 2.42; Al(s) 1.28 0.16 0.03; Ir(s) -1.36 0.24 -0.19; Ir(s) 2.13 -2.34 -0.18"}}, "notes_on_the_results": {"doubts": ["The minimum just before the top, with the reactants side by side, lies 0.15 eV below them apart, so the barrier from there is that much higher."]}, "run_times": ["a search for a fragment's poses with the learned potential PET-MAD (68 atoms): 61 s on 16 vCPUs (AMD EPYC).", "a search for a step's saddles with the learned potential PET-MAD (69 atoms): 1,063 s on 16 vCPUs (AMD EPYC).", "rev-vdW-DF2 search for a saddle and its ends in our DFT code, with the learned potential PET-MAD choosing the steps, 2 runs (69 atoms): 326 to 693 s each on 16 vCPUs (AMD EPYC).", "rev-vdW-DF2 relaxation of a slab in our DFT code (64 atoms): 18 s on 16 vCPUs (AMD EPYC).", "rev-vdW-DF2 single point on a slab in our DFT code, with a search for lower electronic states, 3 runs (64 to 69 atoms): 18 to 629 s each on 16 vCPUs (AMD EPYC, Intel Xeon).", "r²SCAN+rVV10 single point on a slab in our DFT code, with a search for lower electronic states, 2 runs (64 to 69 atoms): 67 to 100 s each on 16 vCPUs (AMD EPYC).", "optB88-vdW single point on a slab in our DFT code, with a search for lower electronic states, 2 runs (64 to 69 atoms): 24 to 31 s each on 16 vCPUs (AMD EPYC).", "RPBE single point on a slab in our DFT code, with a search for lower electronic states, 2 runs (64 to 69 atoms): 18 to 108 s each on 16 vCPUs (AMD EPYC, Intel Xeon).", "searches for saddles and their ends with a learned potential, and not DFT (69 atoms): 20 s on one shared H100.", "rev-vdW-DF2 force constants of an adsorbate by finite differences in our DFT code (69 atoms): 287 s on 16 vCPUs (AMD EPYC)."]}